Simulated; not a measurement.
{"formula": "C14H18O6", "space_group": "P-1", "property": "band gap under pressure", "method": {"name": "r²SCAN+rVV10, from cells of slightly less and more volume with the shape and atoms relaxed, at 0 K", "program": "dft", "known_error": "In our tests of r²SCAN on nine mostly stiff crystals without moments, the gap's dE/d ln V was on average 1.0 eV from the measured one and its dE/dP 7 meV per GPa, though a soft crystal's error per GPa can be many times that."}, "notes": ["Its molecules, chains or layers are only weakly bound to one another, so the modulus, and any slope per GPa, is rough.", "The remaining notes are on the crystal's structure and ground state.", "In a crystal of molecules, the gap in r²SCAN+rVV10 was typically 35 to 45% narrower than by G₀W₀ in our tests."], "values": {"gap_slope_with_pressure_meV_per_GPa": -75.9, "gap_slope_with_log_volume_eV": 1.1, "least_direct_gap_slope_with_log_volume_eV": 1.03, "hydrostatic_bulk_modulus_GPa": 14.5}, "structure": {"cell": {"a": 4.705, "b": 6.625, "c": 10.78, "alpha": 84.29, "beta": 78.96, "gamma": 71.24}, "sites": [["C", "2i", 0.0162, 0.284, 0.2313], ["C", "2i", 0.0889, 0.9148, 0.3307], ["C", "2i", 0.2325, 0.0911, 0.2877], ["C", "2i", 0.2807, 0.7325, 0.4014], ["C", "2i", 0.2866, 0.6387, 0.9315], ["C", "2i", 0.3992, 0.7167, 0.0207], ["C", "2i", 0.3884, 0.4203, 0.911], ["H", "2i", 0.0343, 0.8518, 0.2516], ["H", "2i", 0.1292, 0.0246, 0.6054], ["H", "2i", 0.1295, 0.4038, 0.1954], ["H", "2i", 0.1831, 0.6432, 0.6976], ["H", "2i", 0.3024, 0.1406, 0.3677], ["H", "2i", 0.33, 0.4433, 0.4613], ["H", "2i", 0.3172, 0.8868, 0.0355], ["H", "2i", 0.3009, 0.3552, 0.8436], ["H", "2i", 0.4398, 0.0319, 0.2181], ["O", "2i", 0.0815, 0.787, 0.8692], ["O", "2i", 0.2103, 0.5556, 0.4042], ["O", "2i", 0.4818, 0.7478, 0.4549]], "relaxed_in": "r²SCAN+rVV10", "starting_structure": "a measured one from the Crystallography Open Database"}, "ground_state": {"method": "r²SCAN+rVV10", "program": "dft", "energy_above_hull_meV_per_atom": 161, "band_gap_eV": 3.34, "magnetic_order": "none"}, "notes_on_the_results": {"notes": ["With 2% less and more volume (steps of 0.02 in ln V), and the shape and atoms relaxed, the pressure changes by +0.31 and −0.26 GPa, which is a bulk modulus of 14.5 GPa. Each 1% of volume changes a by 0.40%, b by 0.27% and c by 0.34%, and the angles too.", "The r²SCAN+rVV10 gap changes by −22 meV when squeezed and by +21 meV when stretched, so dE/d ln V is 1.10 eV and dE/dP is −75.9 meV per GPa.", "The least direct gap changes by −21 meV when squeezed and by +20 meV when stretched, so its dE/d ln V is 1.03 eV and its dE/dP is −71.1 meV per GPa.", "The remaining notes are on the crystal's structure and ground state.", "Its volume ends 9% smaller than in the measured structure from which it began. The calculation leaves out thermal and zero-point expansion."]}, "run_times": {"this_property": ["r²SCAN+rVV10 relaxation in a fixed cell, 11 runs (38 atoms, 144 k-points): from 16 s (4 steps) to 1.9 min (10 steps) on 16 vCPUs, summing to 9.5 min.", "r²SCAN+rVV10 single point with band energies, 3 runs (38 atoms, bands at 58 k-points): from 7 s to 11 s (both of those: 32 k-points) on 16 vCPUs, summing to 25 s.", "Together these used 2.7 vCPU-hours."]}}